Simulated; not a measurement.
{"material": "amorphous Si₆₆Al₃₄ oxynitride with 45% N", "nominal_atomic_percent": {"Al": 13.63, "N": 26.96, "O": 32.95, "Si": 26.46}, "how_its_cells_were_made": "The learned potential PET-MAD-S 1.6 cooled 6 melts of about 99 atoms (starting temperature 3700 to 4300 K) at 81 to 94 K/ps, with its pressure corrected to DFT's, to 45% of their starting temperature, and then to 300 K in a few ps. VASP, in r²SCAN+rVV10 without spin, then relaxed each glass's atoms and volume at 0 K. Springs kept the hot anions from pairing. So fast a quench leaves more disorder than a real glass has, and the composition may really crystallise or unmix.", "cells": 6, "density": {"method": "The volume that VASP's r²SCAN+rVV10 gave after the learned potential's quench.", "known_error": "It was 4% from the measured density (root mean square) in 45 oxide glasses and dense films.", "g_per_cm3": 2.91}, "thermal_conductivity": {"method": "Calculated by the harmonic theory of Allen and Feldman, in r²SCAN+rVV10 without spin, by our plane-wave PAW DFT code. That relaxed each cell's atoms again at its volume, to 0.003 eV/Å, and found its force constants by perturbation theory, at 500 eV and Γ. They were interpolated to 4×4×4 wavevectors, with the long-ranged forces of the Born charges. A mode's diffusivity sums its couplings to the others by the heat flux, and we gave that sum's delta function a Gaussian's standard deviation of 1.6 to 1.7 meV, which is four spacings of the lower half of the modes. The modes have Bose–Einstein statistics, and the structure is frozen at every temperature. Anharmonicity, the long free paths of sound waves, any electrons' heat and a film's interfaces are left out.", "known_error": "It usually reads low, and it failed its check on films. For about 55 bulk oxide glasses at room temperature, it gave a median 0.8 of the measured value, and 0.65 to 1.1 for eight in ten. About a quarter of those were measured as diffusivities, which we multiplied by our own heat capacities. For 19 oxide and nitride films the median was 0.8 too, but that range was 0.5 to 1.6, and it predicted the changes between one laboratory's films no better than assuming none. In–Zn and In–Ga–Zn oxides read 0.45 to 0.75, and no oxide of Hf or Zr could be checked. Other temperatures are nearly unchecked, and the cold values can be much lower still, as Si₃N₄'s was at 100 K.", "numerical_tests": "In tests on three to fourteen oxide cells each, other k-points, a higher cutoff or HSE06 moved the value at 300 K by under 2%. Twice the atoms moved Al₂O₃'s by 2%, and SiO₂'s by −1 ± 8%. VASP's force constants, with our own sum, agreed within 3% in two cells.", "cautions": ["Some of these results are doubtful; see the notes after them."], "at_300_k_w_per_m_k": 1.25, "its_standard_error_over_the_cells": 0.03, "by_cell_at_300_k_w_per_m_k": {"1": 1.34, "2": 1.23, "3": 1.19, "4": 1.27, "5": 1.17, "6": 1.33}, "thermal_diffusivity_at_300_k_mm2_per_s": 0.592, "by_temperature_w_per_m_k": {"100 K": 0.493, "150 K": 0.771, "200 K": 0.982, "250 K": 1.14, "300 K": 1.25, "400 K": 1.41, "500 K": 1.51, "600 K": 1.57}, "notes_on_the_results": {"cautions": ["In cells 1, 3, 4 and 5, halving or doubling the Gaussian changes the value at 100 K by 11 to 15%."]}}, "minimum_thermal_conductivity": {"method": "Cahill and Pohl's formula, for comparison, with the speeds of sound from Voigt's averages of VASP's r²SCAN+rVV10 elastic constants. For those a learned potential proposed how the ions follow a strain.", "known_error": "For about 75 oxides and nitrides, the value at 300 K was a median 1.0 times the measured one, and 0.7 to 1.6 for eight in ten. Such cells' Young's moduli average about a fifth under the measured ones, so the speeds are probably a tenth low.", "longitudinal_and_transverse_speeds_km_per_s": [8.47, 4.83], "at_300_k_w_per_m_k": 1.4, "at_high_temperature_w_per_m_k": 2.0}, "thermodynamics": {"method": "Our harmonic sums over the same r²SCAN+rVV10 modes of our DFT code, at constant volume.", "known_error": "They weren't checked against measurements. They leave out anharmonicity, expansion, the glass transition and the configurational entropy.", "heat_capacity_j_per_g_k": {"100 K": 0.204, "150 K": 0.363, "200 K": 0.505, "250 K": 0.627, "300 K": 0.729, "400 K": 0.879, "500 K": 0.977, "600 K": 1.04}, "vibrational_entropy_at_300_k_j_per_k_and_mole_of_atoms": 11.9, "zero_point_energy_mev_per_atom": 103.0}, "vibrations": {"method": "Our sums over the same harmonic r²SCAN+rVV10 modes and Allen–Feldman diffusivities of our DFT code, with the cells pooled. A participation ratio is 1 where all atoms share a mode's energy equally.", "known_error": "They weren't checked against measurements. In four cells of various glasses, VASP's wavenumbers agreed within about 5 cm⁻¹ (root mean square). So small a cell describes the lowest band poorly, and overstates a localised mode's participation ratio.", "columns": ["per cent of the modes", "their mean diffusivity in mm²/s", "per cent of the conductivity at 300 K", "their mean participation ratio at Γ", "per cent of the infrared intensity at Γ, by the Born charges of every cell"], "by_wavenumber_per_cm": {"0 to 100": [1.8, 1.645, 8.5, 0.31, 0.2], "100 to 200": [9.6, 0.84, 22.1, 0.47, 0.9], "200 to 300": [13.1, 0.701, 23.3, 0.47, 2.3], "300 to 400": [13.5, 0.613, 18.9, 0.49, 4.3], "400 to 500": [11.8, 0.498, 11.8, 0.47, 9.2], "500 to 600": [8.8, 0.422, 6.2, 0.41, 6.4], "600 to 700": [8.5, 0.337, 3.9, 0.36, 8.6], "700 to 800": [8.2, 0.227, 2.0, 0.28, 13.8], "800 to 900": [7.3, 0.207, 1.3, 0.2, 18.1], "900 to 1000": [6.5, 0.214, 0.9, 0.17, 15.8], "1000 to 1100": [6.3, 0.234, 0.7, 0.16, 13.2], "1100 to 1200": [3.8, 0.247, 0.3, 0.11, 6.0], "1200 to 1300": [0.7, 0.12, 0.0, 0.03, 1.2]}}, "dielectric_response": {"method": "Perturbation theory in r²SCAN+rVV10 by our DFT code, on a shifted 2×2×2 mesh, with the ions' part from the harmonic modes at Γ. One soft mode can dominate that part in a cell, so these are medians over every cell.", "known_error": "These weren't themselves checked against measurements. In 356 oxide cells both constants were a median 2% above those of a method in VASP, whose static constant erred by about 25% against measured oxides. That one was 1.6 to 1.8 times too high for five of nine films with much La or Zr, and only 0.4 to 0.6 of the four highest measured constants, those of Nb₂O₅, SrTa₂O₆, LaLuO₃ and a bismuth borate.", "electronic_dielectric_constant": 3.21, "static_dielectric_constant": 7.6, "mean_born_charges_e": {"Al": 2.8, "N": -2.23, "O": -1.9, "Si": 3.19}}, "run_times": ["r²SCAN+rVV10 relaxation, perturbation theory with a field and Allen–Feldman sums in our DFT code, 6 runs (97 to 102 atoms): 321 to 372 s each on 16 vCPUs (AMD EPYC)."]}